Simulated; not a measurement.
{"formula": "Ti4CuInN2", "space_group": "P-6m2", "property": "plasma frequency and Fermi velocity", "method": {"name": "r²SCAN", "program": "The DFT code and BoltzTraP2 26.3.1", "known_error": "In our tests on 28 metals, its plasma frequencies missed the measured ones by 13% in the median and were mostly too high, most of all in the magnets Fe and FeSn, at 1.7 and 2.6 times the measured."}, "notes": ["BoltzTraP2 interpolated the bands from 156 irreducible k-points. The sums over the Fermi surface are at 300 K, without spin–orbit coupling. The plasma frequency is Drude's, unscreened. All electrons are taken to have one mean free path λ, which isn't calculated. Correlations that make electrons heavier are left out."], "values": {"plasma_frequency_eV": 3.09, "rms_fermi_velocity_1e5_m_per_s": 2.97, "resistivity_times_mean_free_path_1e-16_ohm_m2": 16.7, "lowest_plasma_frequency_eV": 2.31, "highest_plasma_frequency_eV": 3.41, "resistivity_times_mean_free_path_along_best_axis_1e-16_ohm_m2": 13.6, "resistivity_times_mean_free_path_along_worst_axis_1e-16_ohm_m2": 30.3}, "structure": {"cell": {"a": 3.028, "c": 13.449}, "sites": [["Ti", "2g", 0, 0, 0.3215], ["Ti", "2h", "1/3", "2/3", 0.1531], ["Cu", "1a", 0, 0, 0], ["In", "1d", "1/3", "2/3", 0.5], ["N", "2i", "2/3", "1/3", 0.2379]], "relaxed_in": "r²SCAN", "starting_structure": "a calculated one from the Open Quantum Materials Database"}, "ground_state": {"method": "r²SCAN", "program": "dft", "energy_above_hull_meV_per_atom": 62, "magnetic_order": "none"}, "notes_on_the_results": {"notes": ["The plasma frequency is 3.41 eV in the ab plane and 2.31 along c, with a root mean square of 3.09. On their own k-mesh, these sums have 0.55 states per eV and atom at the Fermi level.", "The resistivity times λ is 13.6 × 10⁻¹⁶ Ω m² in the ab plane and 30.3 along c, with a harmonic mean of 16.7."]}, "run_times": {"this_property": ["r²SCAN single point with band energies, 2 runs (8 atoms, 507 k-points): 10 s (bands at 81 k-points) and 13 s (bands at 156 k-points) on 4 vCPUs (AMD EPYC).", "r²SCAN single point with band energies (8 atoms, 507 k-points, bands at 320 k-points): 29 s on 16 vCPUs (Intel Xeon).", "BoltzTraP2, band interpolation and Boltzmann transport, 2 runs (8 atoms, 5 bands): 3 s (81 irreducible k-points) and 3 s (156 irreducible k-points) on 4 vCPUs (Intel Xeon).", "Together these used 9.7 vCPU-minutes."]}}